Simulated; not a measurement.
{"formula": "RbKSn2As2", "space_group": "P3m1", "property": "band gap", "method": {"name": "HSE06, without phonons or spin–orbit coupling, but for the values that name the coupling", "program": "dft", "known_error": "In our tests on 27 semiconductors to which it gave under 1 eV, HSE06 missed the measured gap by 0.2 eV on average."}, "notes": ["The change that spin–orbit coupling makes to the gap is from HSE06 made self-consistent with it."], "structure": {"cell": {"a": 4.133, "c": 12.972}, "sites": [["Rb", "1a", 0, 0, 0], ["K", "1b", "1/3", "2/3", 0.5003], ["Sn", "1c", "2/3", "1/3", 0.2255], ["Sn", "1c", "2/3", "1/3", 0.7127], ["As", "1a", 0, 0, 0.3268], ["As", "1b", "1/3", "2/3", 0.8137]], "relaxed_in": "r²SCAN+rVV10", "starting_structure": "a calculated one from the Open Quantum Materials Database"}, "values": {"band_gap_eV": 0.84, "gap_type": "direct", "valence_top_at": "Γ", "conduction_bottom_at": "Γ", "least_direct_gap_eV": 0.84, "band_gap_with_spin_orbit_eV": 0.79, "gap_type_with_spin_orbit": "indirect, but nearly direct", "least_direct_gap_with_spin_orbit_eV": 0.81}, "ground_state": {"method": "r²SCAN+rVV10", "program": "dft", "energy_above_hull_meV_per_atom": 0, "band_gap_eV": 0.66, "band_gap_with_spin_orbit_eV": 0.61, "magnetic_order": "none"}, "run_times": {"this_property": ["HSE06 single point with band energies, 2 runs (6 atoms): 11 s (36 k-points, bands at 1 k-point) and 96 s (144 k-points, bands at 2 k-points) on 16 vCPUs.", "HSE06+SOC single point with band energies (6 atoms, 36 k-points, bands at 1 k-point): 46 s on 16 vCPUs (AMD EPYC).", "Together these used 41 vCPU-minutes."]}}